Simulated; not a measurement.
{"property": "migration barrier, by several methods", "host": "BAs", "host_structure": "zinc-blende", "defect": "interstitial Hf", "charge": 2, "unpaired_electrons": 0, "definition": "The highest point of the lowest path that was found on which the guest can travel without end in at least one direction, counted from the defect's lowest form (a form is a relaxed local minimum), at a fixed charge and spin. As for diffusion in equilibrium, the path needn't pass through that form, though a guest that starts there has to get out of it first. The guest may take a host atom's site while that atom stays beside it (within 3.3 Å for the lowest form, unless the path has a lower one, and about 4.7 Å on the way, or 0.3 Å more in the larger cell). It leaves out the energy to form the defect, and any trapping at others. That path is r²SCAN's, for travel in all three dimensions. A rough first look in r²SCAN tried the charges +4, +3, +2, +1 and 0. This one was taken as the lowest of those over part of the gap. It needn't be the stable one at a given Fermi level.", "in_every_method": "The structures are r²SCAN's, in fixed supercells on the host's r²SCAN lattice, and the other methods' values are at those. A method shares the doubts of those that it builds on. There is no zero-point, thermal or spin–orbit term, and the two functionals have no added dispersion term. The values are for supercells with no spin polarisation, and a state with opposite moments on two parts of the defect can be lower. A charged cell has a uniform background, and no correction, which would nearly cancel in a barrier.", "check_against_measurements": "Only the two functionals were set against measurements of anything like this defect. The search can miss a lower form or path, which no later method would mend, and a measured barrier can include trapping or be along a harder direction.", "methods": [{"method": "r²SCAN", "program": "dft", "how": "Plane-wave PAW DFT, on the host's r²SCAN lattice, with the supercell fixed and all atoms free. Forms were relaxed from many starts and joined by climbing-image elastic bands, in r²SCAN at 420 eV, in 64 sites with 2×2×2 k-points. The search then went on from its low forms and hops in 216 sites with one mean-value k-point. In all it took 126 relaxations and 70 bands in r²SCAN. r²SCAN's barrier is from single points on the deciding structures, at 520 eV with 2×2×2 k-points. Those runs were made earlier, and aren't among the times below.", "known_error": "It missed 10 loosely measured barriers of interstitials, most in nitrides, by 0.43 eV on average (at worst 1.15 too low).", "barrier_eV": 2.4}, {"method": "HSE06", "program": "dft", "how": "r²SCAN's value, plus the change from r²SCAN to HSE06 in self-consistent single points, in 64 sites at 520 eV with 2×2×2 k-points.", "known_error": "With its own structures it did about as well as r²SCAN on those.", "doubts": ["Some of these results are doubtful; see the notes after them."], "barrier_eV": 2.42, "notes_on_the_results": {"doubts": ["r²SCAN's value in the smaller cell, where this and the later corrections are taken, differs from the larger cell's by 0.24 eV."]}}, {"method": "RPA+ on r²SCAN's orbitals", "program": "dft", "how": "r²SCAN's value, plus the change from r²SCAN to exact exchange with random-phase correlation and a local short-range correction, evaluated once on r²SCAN's orbitals. That is for the whole cell of 64 sites at 500 eV, without the cores' correlation, at the one k-point (½, ½, 0).", "known_error": "It wasn't checked on this sort of defect, and was no nearer than r²SCAN to other guests' measured barriers. Another k-point moved its change by up to 0.24 eV in a test with a small gap, and by 0.03 or less in four others.", "doubts": ["Some of these results are doubtful; see the notes after them."], "barrier_eV": 2.46, "each_run_with_its_scf": ["14.9 minutes on 32 vCPUs, with 18 GiB", "9.7 minutes on 32 vCPUs, with 18 GiB"], "notes_on_the_results": {"doubts": ["r²SCAN's gap at that k-point is only 0.47 eV in one structure, and the RPA is unsure at small gaps."]}}, {"method": "RPA+ on HSE06's orbitals", "program": "dft", "how": "HSE06's value, plus the change from HSE06 to exact exchange with random-phase correlation and a local short-range correction, evaluated once on HSE06's orbitals. That is for the whole cell of 64 sites at 500 eV, without the cores' correlation, at the one k-point (½, ½, 0).", "known_error": "It wasn't checked on this sort of defect, and was no nearer than r²SCAN to other guests' measured barriers. Other k-points moved its change by up to 0.05 eV in five hops in Si and Ge.", "barrier_eV": 2.45, "each_run_with_its_scf": ["15.7 minutes on 32 vCPUs, with 22 GiB", "12.5 minutes on 32 vCPUs, with 22 GiB"]}, {"method": "CCSD(T) embedded in RPA+", "program": "dft", "how": "The value in RPA+ on HSE06's orbitals, plus the change when coupled cluster with singles, doubles and perturbative triples replaces it for 78 electrons on and around 1 Hf, 4 B and 3 As, in the same cell and at the same k-point. It keeps about 8 to 11 virtual natural orbitals for each occupied one, with an MP2 correction for more. The rest of the crystal stays in RPA+.", "known_error": "It wasn't checked on this sort of defect, and was no nearer than r²SCAN to other guests' measured barriers. A larger region or more virtual orbitals moved it by up to 0.03 eV in five simple closed-shell hops.", "doubts": ["Some of these results are doubtful; see the notes after them."], "barrier_eV": 2.48, "each_run_with_its_scf_and_rpa": ["65.7 minutes on 60 vCPUs, with 40 GiB", "82.5 minutes on 60 vCPUs, with 40 GiB"], "notes_on_the_results": {"doubts": ["The region's orbitals weren't clearly set apart from the rest in both structures, so the two regions may not be alike.", "The program warned of embedding_orbital_count_uncertain, as given below."]}}], "warnings_in_those_runs": {"correlation_precision": "With these settings, the correlated method runs partly below double precision.", "embedding_orbital_count_uncertain": "The ccsd_t region doesn't have a well-defined number of occupied orbitals, so its energy can jump between runs."}, "structures": {"about": "r²SCAN's places in the smaller cell, in Å, of the atoms near the change, at the minimum and then at the saddle, where like atoms are paired by nearness. The saddle needn't lie beside the minimum, so the arrows needn't show a single hop, and an atom's periodic image may be nearer to the guest than the place that is shown. A star marks CCSD(T)'s region.", "unit_cell_ang": [[4.784, 0.0, 0.0], [0.0, 4.784, 0.0], [0.0, 0.0, 4.784]], "supercell_ang": [[0.0, 0.0, 9.568], [9.568, 0.0, 0.0], [0.0, 9.568, 0.0]], "atoms": ["Hf* 0.00 0.00 0.00 → 0.58 -0.65 0.61", "B* 1.21 1.22 1.23 → 0.99 1.35 1.45", "B* -1.28 -1.28 1.33 → -1.43 -1.07 1.45", "B* -1.28 1.33 -1.28 → -1.20 1.12 -1.18", "B* 1.33 -1.28 -1.28 → 1.31 -1.39 -1.47", "As* 2.61 -0.10 -0.10 → 2.70 -0.11 -0.35", "As* -0.05 -2.57 -0.05 → 0.03 -2.77 -0.34", "As* -0.10 -0.10 2.61 → -0.25 0.16 2.75", "As -0.05 -0.05 -2.57 → -0.01 -0.07 -2.45", "As -2.57 -0.05 -0.05 → -2.47 -0.02 0.02", "As -0.10 2.61 -0.10 → -0.06 2.38 0.02", "As 2.36 -2.43 2.36 → 2.31 -2.39 2.30", "B 1.19 -1.27 3.61 → 1.11 -1.20 3.59", "B 3.61 -1.27 1.19 → 3.61 -1.25 1.10", "B 1.18 -3.65 1.18 → 1.17 -3.69 1.10"]}, "run_times": ["r²SCAN single point, in the DFT code, 2 runs (65 atoms): 12 to 15 s each on 16 vCPUs (AMD EPYC).", "HSE06 single point, in the DFT code, 2 runs (65 atoms): 73 to 78 s each on 16 vCPUs (AMD EPYC).", "RPA+ single point on r²SCAN's orbitals, in the DFT code, 2 runs (65 atoms): 579 to 897 s each on 32 vCPUs (AMD EPYC).", "RPA+ single point on HSE06's orbitals, in the DFT code, 2 runs (65 atoms): 753 to 941 s each on 32 vCPUs (AMD EPYC).", "CCSD(T) within RPA+ single point on HSE06's orbitals, in the DFT code, 2 runs (65 atoms): 3,941 to 4,948 s each on 60 vCPUs (Intel Xeon)."]}